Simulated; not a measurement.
{"property": "energy of a planar fault", "host": "AlAs", "host_structure": "zinc-blende", "fault": "antiphase boundary on (1 1 0)", "condition": "−3% of normal strain", "series": ["The antiphase boundary on (1 1 0) in zinc-blende AlAs, by normal strain"], "definition": "The energy is the excess over the perfect crystal, for each unit of the fault's area. The two elements change places across the boundary, so that as built like atoms bond, as many of each. As it relaxed, its two sides moved 0.4 Å sideways from the ideal structure's. The strain lies along the normal, with the plane's lattice held, and the crystal free to shear. Every functional's energy is at r²SCAN's constant normal stress, and counts the work done against that, which is most of the strain's effect, so their agreement on it says little.", "method": "r²SCAN, with plane waves and PAW, in a periodic cell of 60 atoms with no vacuum, and two boundaries in its 59 Å. Its structure was searched for in the unstrained neutral crystal. The learned potential PET-MAD relaxed 4 shaken starts, and 4 in cells doubled in the plane. r²SCAN relaxed the ideal structure, the potential's lowest and a shake of the best, with the atoms and the cell's third vector free. No atom was added or removed. The best was then shaken and relaxed again with the normal strain, so a quite different form that this favours would be missed. The plane waves faded out smoothly about a cutoff of 390 eV, with Gaussian smearing of 0.01 eV, and energies are taken to zero width. It was relaxed on 7×5×1 k-points, and its energy is on 12×8×1. The DFT code's search for lower electronic states ran on each final structure, and included magnetic ones. HSE06, PBEsol and LDA repeated it as single points on r²SCAN's structures, at 300, 300 and 300 eV. The structures were scaled by 0.999 for PBEsol and 0.991 for LDA, which brings the pure host to that functional's own volume. HSE06 took the coarser mesh, and its energies add r²SCAN's change from that to the finer one. TASK gave band edges alone. There is no spin–orbit coupling, and no vibration or temperature. Neighbours are listed out to 3.00 Å, or to 1.22 times the nearest one's distance if that is more.", "known_errors": "Boundaries of this sort haven't been checked against measurements. Cells half as long again moved 14 faults' energies by 1.2 mJ/m² (0.5%) on average, and at most by 9 (2.5%). A search with about three times the starts changed none of 19 boundaries drawn at random. The effect of strain or of carriers hasn't been checked against measurements.", "fault_energy_mJ_per_m2": {"r2SCAN": 1021, "HSE06": 969, "PBEsol": 892, "LDA": 927}, "agreement": "The methods agree on the sign. They span 129, or 14% of their mean size.", "band_edges": {"about": "These are one-electron levels of the repeated cell, with no exciton. Each shift is from the perfect crystal's edge, aligned by the atoms' potentials midway between faults, and a narrowing over the gap means that the bands overlap. r²SCAN looked for the edges at the crystal's valleys and along lines of the plane's zone, and the other functionals took its best k-points, which are in the cell's first two reciprocal vectors. A share is a level's within 4 Å of a fault's middle, where 27% of the atoms lie. A level that the fault binds weakly or repels depends on the faults' spacing. A shift away from the gap comes from the repetition, and a lone fault has none. Against 12 measured falls of an exciton's energy at stacking faults, HSE06's narrowing had a median error of 23% (0.03 eV). It was within 15% for six of seven faults in 4H-SiC and 78% too large for the (4,1) fault, and 31 to 52% too small in GaN, ZnO and GaAs. Other boundaries' levels weren't checked. Cells half as long again moved five narrowings by 0.02 eV (14%) on average, and more than doubled 3C-SiC's, which is polar.", "HSE06": {"perfect_gap_eV": 1.832, "narrowing_eV": 0.503, "last_filled_level": {"shift_eV": 0.428, "share_near_a_fault": 0.62, "k_in_the_plane": [0.0, 0.0]}, "first_empty_level": {"shift_eV": -0.075, "share_near_a_fault": 0.44, "k_in_the_plane": [0.5, 0.0]}}, "r2SCAN": {"perfect_gap_eV": 1.559, "narrowing_eV": 0.526, "last_filled_level": {"shift_eV": 0.446, "share_near_a_fault": 0.64, "k_in_the_plane": [0.0, 0.0]}, "first_empty_level": {"shift_eV": -0.08, "share_near_a_fault": 0.46, "k_in_the_plane": [0.5, 0.0]}}, "TASK": {"perfect_gap_eV": 2.181, "narrowing_eV": 0.696, "last_filled_level": {"shift_eV": 0.598, "share_near_a_fault": 0.71, "k_in_the_plane": [0.0, 0.0]}, "first_empty_level": {"shift_eV": -0.098, "share_near_a_fault": 0.48, "k_in_the_plane": [0.5, 0.0]}}, "agreement_on_the_narrowing": "The methods agree on the sign. They span 0.193, or 34% of their mean size."}, "at_the_fault_r2SCAN": {"energy_for_each_cell_of_the_plane_meV": 1453.5, "area_of_that_cell_ang2": 22.8, "on_the_coarser_mesh_mJ_per_m2": 1021, "expansion_along_the_normal_ang": 0.085, "nearest_inequivalent_atoms": [{"element": "Al", "height_ang": -4.93, "neighbours_ang": "1 As at 2.411, 1 As at 2.422, 2 As at 2.442"}, {"element": "As", "height_ang": -4.89, "neighbours_ang": "2 Al at 2.434, 2 Al at 2.442"}, {"element": "As", "height_ang": -3.0, "neighbours_ang": "1 Al at 2.411, 1 Al at 2.430, 2 Al at 2.435"}, {"element": "Al", "height_ang": -2.95, "neighbours_ang": "3 As at 2.435, 1 As at 2.448"}, {"element": "As", "height_ang": -1.06, "neighbours_ang": "1 As at 2.431, 1 Al at 2.448, 2 Al at 2.469"}, {"element": "Al", "height_ang": -0.96, "neighbours_ang": "1 As at 2.430, 2 As at 2.469, 1 Al at 2.504"}]}, "perfect_crystal_r2SCAN": {"space_group": "F-43m (216)", "unstrained_cell_to_which_the_indices_refer": {"a_ang": 5.679, "b_ang": 5.679, "c_ang": 5.679, "alpha": 90.0, "beta": 90.0, "gamma": 90.0}, "bulk_modulus_at_fixed_shape_and_sites_GPa": 76, "unstrained_gap_eV": 1.81, "stress_xx_yy_zz_GPa_tension_positive": [-0.9, -1.8, -4.6], "atoms": [{"element": "Al", "neighbours_ang": "2 As at 2.426, 2 As at 2.444", "bader_charge_e": 2.13}, {"element": "As", "neighbours_ang": "2 Al at 2.426, 2 Al at 2.444", "bader_charge_e": -2.13}]}, "structure_r2SCAN": {"space_group": "Pmma (51)", "cell_ang": [[4.016, 0.0, 0.0], [0.0, 5.679, 0.0], [0.0, 0.0, 58.596]], "atoms_ang": ["Al 2.007 3.065 0.889", "As -0.001 4.458 0.893", "Al -0.001 0.225 2.843", "As 2.007 1.618 2.833", "Al 2.007 3.065 4.777", "As -0.001 4.459 4.794", "Al -0.001 0.226 6.747", "As 2.007 1.618 6.719", "Al 2.007 3.070 8.658", "As -0.001 4.458 8.704", "Al -0.001 0.252 10.643", "As 2.007 1.628 10.590", "Al 2.007 2.943 12.634", "As -0.001 4.377 12.535", "As -0.001 -0.102 14.649", "Al 2.007 1.332 14.551", "As 2.007 2.647 16.595", "Al -0.001 4.023 16.542", "As -0.001 -0.183 18.481", "Al 2.007 1.205 18.527", "As 2.007 2.657 20.466", "Al -0.001 4.049 20.438", "As -0.001 -0.184 22.390", "Al 2.007 1.210 22.408", "As 2.007 2.657 24.352", "Al -0.001 4.050 24.342", "As -0.001 -0.183 26.292", "Al 2.007 1.210 26.296", "As 2.007 2.657 28.241", "Al -0.001 4.050 28.241", "As -0.001 -0.183 30.191", "Al 2.007 1.210 30.187", "As 2.007 2.657 32.131", "Al -0.001 4.050 32.141", "As -0.001 -0.184 34.092", "Al 2.007 1.210 34.075", "As 2.007 2.657 36.017", "Al -0.001 4.049 36.045", "As -0.001 -0.183 38.002", "Al 2.007 1.205 37.955", "As 2.007 2.647 39.888", "Al -0.001 4.023 39.941", "As -0.001 -0.102 41.833", "Al 2.007 1.332 41.932", "Al 2.007 2.943 43.849", "As -0.001 4.377 43.947", "Al -0.001 0.252 45.840", "As 2.007 1.628 45.893", "Al 2.007 3.070 47.825", "As -0.001 4.458 47.779", "Al -0.001 0.226 49.736", "As 2.007 1.618 49.764", "Al 2.007 3.065 51.706", "As -0.001 4.459 51.688", "Al -0.001 0.225 53.640", "As 2.007 1.618 53.650", "Al 2.007 3.065 55.594", "As -0.001 4.458 55.590", "Al -0.001 0.225 57.539", "As 2.007 1.618 57.539"]}, "run_times": ["r²SCAN relaxation of the perfect crystal, in the DFT code (2 atoms): 7 s on 8 vCPUs (AMD EPYC).", "a search of a boundary's structures on the learned potential PET-MAD (60 atoms): 44 s on 16 vCPUs (AMD EPYC).", "r²SCAN relaxation of a fault, with single points of it and of the perfect crystal, in the DFT code (60 atoms): 628 s on 16 vCPUs (AMD EPYC).", "r²SCAN relaxation of a fault under its strain or carriers, with single points of it and of the perfect crystal, in the DFT code (60 atoms): 880 s on 16 vCPUs (Intel Xeon).", "HSE06 single points on r²SCAN's structures, in the DFT code (60 atoms): 945 s on 16 vCPUs (Intel Xeon).", "PBEsol search for the perfect crystal's volume, in the DFT code (2 atoms): 4 s on 8 vCPUs (AMD EPYC).", "PBEsol single points on r²SCAN's structures, in the DFT code (60 atoms): 79 s on 16 vCPUs (AMD EPYC).", "LDA search for the perfect crystal's volume, in the DFT code (2 atoms): 10 s on 8 vCPUs (Intel Xeon).", "LDA single points on r²SCAN's structures, in the DFT code (60 atoms): 221 s on 16 vCPUs (Intel Xeon).", "TASK single points on r²SCAN's structures, in the DFT code (60 atoms): 481 s on 16 vCPUs (Intel Xeon)."]}